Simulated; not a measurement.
{"formula": "Cu2NpIrO8", "space_group": "Cmmm", "property": "orbital make-up of the electronic states", "method": {"name": "r²SCAN+U (U = 3 eV on Cu), with Löwdin's projections of the states", "program": "our DFT code", "known_error": "In our tests on eleven compounds of Cr to Ni, VASP's U, which acts on other orbitals than our DFT code's, gave the d states 1 to 9 points more of the valence edge, in one made the lowest empty state another band's, and moved the d states' centre up by up to 0.4 eV and the anion's p down by up to 0.6 in the five where those were compared, while another choice of orbitals often changes a share by 10 to 60% of itself."}, "notes": ["Our DFT code projects the states on free atoms' orbitals, made orthogonal by Löwdin's method, and our own script averages over energy, so counts and shares are approximate.", "A shell's centre is the mean energy of the middle 80% of its filled states, over all its element's atoms, and its marks are the means around their 10% and 90% points. Its count includes its share of the bonds, so a formally empty shell has one too.", "What a shell has below the lowest energy that is counted, as in the 2s bands of N, O and F, is left out, so its count can be short.", "Energies are from the valence-band top, and states are counted down to −12 eV. A shell may have gaps between its marks, so its centre is a mean and needn't be a level. Weight in a distant band can pull a mark far out, and the centre too.", "The U lowers the filled states of the shell that it acts on and raises the empty ones, so these figures depend on its size.", "In reality the 5f states of Np are much changed by spin–orbit coupling and by correlation, which are left out, so their figures are only a rough guide.", "The shares of the highest filled and the lowest empty state are means over any states that are degenerate with them. Those within 0.3 eV can differ, since a flatter band nearby can outweigh that state.", "The rest of the states lies in shells that aren't named, such as most elements' outer s, or in no orbital, as between the atoms. Most metals' empty p shells aren't projected on, so their neighbours' counts and shares take in part of that weight.", "The d shell of Np is wide enough to take in part of the neighbours' states, so its weight in the filled states can be too high.", "These states are calculated without spin–orbit coupling, which would split Ir 5d, and could mix or swap the make-up of the band edges.", "The remaining notes are on the crystal's structure and ground state.", "A partly filled 5f shell has several states in r²SCAN, and a calculation can end in one that is up to 0.1 eV per atom above the lowest, with another gap and another ranking of the magnetic orders.", "The ground state's moments on neptunium are the spins alone, without the orbital moments that spin–orbit coupling brings. The real moments on neptunium, and their order, may be quite different, or they may vanish.", "r²SCAN puts the filled 5f levels of neptunium too high and the empty ones too low, so the real gap may be much wider than r²SCAN's, as it was by 1.5 to 2 eV in our tests of three dioxides.", "The ground state's two gaps alone don't show whether spin–orbit coupling has inverted the bands.", "The magnetic orders were compared without spin–orbit coupling, which is strong on Ir, and can change which is lowest.", "r²SCAN+U can choose the wrong magnetic order, or give one to a crystal that really has none.", "Where Cu is beyond divalent, the gap and the moments can be false: r²SCAN with a U gave both to LaCuO₃, whose films are paramagnetic metals (Wang et al., arXiv:2504.07369, 2025)."], "caution": "The crystal's structure or ground state is in some doubt; see the notes after the results.", "values": {"filled_shells": {"Cu 3d": {"electrons_per_atom": 9.1, "centre_eV": -3.85, "lower_mark_eV": -6.0, "upper_mark_eV": -1.7}, "Np 6d": {"electrons_per_atom": 1.6, "centre_eV": -4.7, "lower_mark_eV": -6.9, "upper_mark_eV": -2.3}, "Np 5f": {"electrons_per_atom": 3.7, "centre_eV": -1.99, "lower_mark_eV": -4.7, "upper_mark_eV": -0.4}, "Ir 5d": {"electrons_per_atom": 6.1, "centre_eV": -5.0, "lower_mark_eV": -7.2, "upper_mark_eV": -0.7}, "O 2p": {"electrons_per_atom": 4.7, "centre_eV": -3.52, "lower_mark_eV": -6.5, "upper_mark_eV": -1.1}}, "shares_within_0.3_eV_of_the_valence_band_top_percent": {"O 2p": 59, "Ir 5d": 30, "Cu 3d": 6, "Np 5f": 3, "the rest": 2}, "shares_within_0.3_eV_of_the_conduction_band_bottom_percent": {"O 2p": 43, "Ir 5d": 42, "Np 5f": 6, "Cu 3d": 4, "Np 6d": 1, "the rest": 4}, "shares_of_the_highest_filled_state_percent": {"O 2p": 69, "Cu 3d": 18, "Ir 5d": 7, "Np 6d": 1, "the rest": 5}, "shares_of_the_lowest_empty_state_percent": {"Ir 5d": 55, "O 2p": 41, "Np 6d": 1, "the rest": 3}}, "structure": {"cell": {"a": 6.376, "b": 7.243, "c": 6.149}, "sites": [["Cu", "4k", 0, 0, 0.257], ["Np", "2b", 0.5, 0, 0], ["Ir", "2c", 0.5, 0, 0.5], ["O", "4g", 0.1896, 0, 0], ["O", "4h", 0.2008, 0, 0.5], ["O", "8n", 0, 0.3209, 0.2656]], "relaxed_in": "r²SCAN+U (U = 3 eV on Cu)", "starting_structure": "a calculated one from the Alexandria database"}, "ground_state": {"method": "r²SCAN+U", "program": "our DFT code", "energy_above_hull_meV_per_atom": 52, "magnetic_order": "antiferromagnetic"}, "notes_on_the_results": {"notes": ["The remaining notes are on the crystal's structure and ground state.", "Started from a learned potential's guess instead, DFT relaxes the crystal into another form, with space group P-1 and 11.37 Å³ per atom, which is 9 meV per atom lower, and which the energy above the hull doesn't count.", "The electrons with a U may settle in several states, and this is the lowest that a search found in this cell."]}, "run_times": {"this_property": ["Our DFT code, r²SCAN+U single point with density of states (24 atoms, 100 k-points, 648-point k-mesh for the density of states, spin-polarised): 39 s on 16 vCPUs (AMD EPYC)."]}}